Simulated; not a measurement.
{"material": "amorphous Al₀.₅Sn₀.₅O₁.₀₇N₀.₄₆ on Si", "family": "amorphous insulators on silicon, germanium and other cubic channels", "design": {"channel": "Si", "host": "Al", "guest": "Sn", "share": 0.5, "nitrogen": 0.3}, "what": "one cell of amorphous Al₀.₅Sn₀.₅O₁.₀₇N₀.₄₆", "formula": "Al24Sn24N22O51", "method": "Quenched from the melt with the learned potential PET-MAD, which also gave the vibrations, and relaxed with its cell in r²SCAN (our DFT code). The gap with vibrations is from one snapshot, so its difference from the gap at rest is noisy. A gap is at Γ. It passes over one filled level for every 20 anions, and up to as many empty ones that are spread over fewer than ten atoms. The optical permittivity is from r²SCAN in VASP.", "check_against_measurements": {"summary": "This method failed its check, against internal photoemission from one group on 12 channels and photoemission from seven groups on silicon. Between channels, a change in the insulator's conduction edge over the channel's valence edge was 0.68 eV off (root mean square), where 0.5 was allowed and predicting no change gives 0.70. A change of insulator was 0.69 eV off for electrons, against 0.64, and 0.87 for holes, against 0.92. Without silica, both were about twice as far off as predicting no change. Against internal photoemission, the conduction edges of insulators other than silica lay 0.5 eV too low on silicon, on average, and 0.5 eV too high on germanium. Barriers for holes were 0.7 eV too high on average, and Al₂O₃'s and HfO₂'s on silicon 0.9 to 2.3 eV too high. Nine of the alloy channels weren't compared, SiGe among them. The channel's gap, which the barrier for electrons subtracts, is unchecked, as are the density, the permittivity and the bonds.", "properties": {}}, "caveats": ["By our own rule, a cell is partly crystallised if its cations' strongest Bragg peak is over half a perfect crystal's. Glassy ones have 0.15 to 0.4 of it, and some lie between.", "The hybrid's gaps of these glasses can miss those of real films by about 2 eV either way. Silica's is 9.9 eV against a measured 8.9 (Afanas'ev and Stesmans, 2000)."], "quench_ps": 13.8, "partly_crystallised": false, "density_g_cm3": 4.83, "optical_permittivity_zz": 10.887, "gap_ev": {"r2scan": 2.82, "hse06": 3.666, "dielectric_dependent_pbe0": 3.128, "dielectric_dependent_pbe0_with_vibrations": 2.68}, "cations": {"Al": {"anions_around": 4.375, "median_bond_angstrom": 1.819}, "Sn": {"anions_around": 5.0, "median_bond_angstrom": 2.089}}, "largest_force_left_ev_angstrom": 0.019, "structure_from_learned_potential": {"lattice_angstrom": [[11.658, 0.0, 0.0], [0.0, 11.658, 0.0], [0.0, 0.0, 11.658]], "sites_fractional": [["O", 0.6463, 0.8793, 0.8002], ["Al", 0.8811, 0.0532, 0.5333], ["N", 0.8011, 0.3506, 0.907], ["O", 0.246, 0.4704, 0.6281], ["Al", 0.8608, 0.6733, 0.8258], ["O", 0.4434, 0.6321, 0.5074], ["Al", 0.8407, 0.5832, 0.606], ["Sn", 0.6891, 0.4551, 0.7997], ["O", 0.4929, 0.4422, 0.0987], ["Al", 0.4134, 0.0781, 0.5329], ["O", 0.1211, 0.0825, 0.784], ["O", 0.8627, 0.5279, 0.7705], ["N", 0.7069, 0.3225, 0.6825], ["Sn", 0.7679, 0.1788, 0.7959], ["O", 0.0344, 0.0785, 0.5086], ["N", 0.5348, 0.0145, 0.0257], ["O", 0.7452, 0.3796, 0.1688], ["O", 0.7221, 0.3003, 0.4365], ["Sn", 0.4932, 0.8568, 0.1085], ["Sn", 0.9915, 0.0585, 0.0112], ["O", 0.8062, 0.7842, 0.2498], ["O", 0.2247, 0.7541, 0.8146], ["N", 0.5829, 0.602, 0.7865], ["N", 0.3865, 0.2387, 0.0308], ["N", 0.8273, 0.7332, 0.6893], ["Al", 0.2144, 0.1589, 0.1784], ["Sn", 0.5029, 0.9894, 0.8488], ["O", 0.0853, 0.9201, 0.9377], ["Al", 0.2342, 0.8479, 0.506], ["Al", 0.7891, 0.7265, 0.0955], ["O", 0.9123, 0.6632, 0.4963], ["Sn", 0.3991, 0.4015, 0.9517], ["N", 0.8469, 0.0879, 0.3822], ["Al", 0.8159, 0.509, 0.1887], ["Sn", 0.4367, 0.3481, 0.2439], ["O", 0.9352, 0.8569, 0.4169], ["N", 0.3161, 0.277, 0.1359], ["Al", 0.5565, 0.5603, 0.1733], ["O", 0.997, 0.7054, 0.8718], ["Sn", 0.1925, 0.9181, 0.7934], ["O", 0.8962, 0.6055, 0.0988], ["N", 0.4591, 0.9065, 0.2804], ["O", 0.9018, 0.2134, 0.0833], ["Sn", 0.9659, 0.8, 0.5887], ["O", 0.0664, 0.6509, 0.6553], ["Sn", 0.0286, 0.3027, 0.1555], ["O", 0.4688, 0.3842, 0.5558], ["Al", 0.1639, 0.6745, 0.352], ["O", 0.3951, 0.1872, 0.6365], ["Al", 0.2975, 0.8991, 0.25], ["Sn", 0.5382, 0.2677, 0.6897], ["O", 0.7626, 0.6724, 0.9371], ["O", 0.2074, 0.8357, 0.3488], ["O", 0.3305, 0.4098, 0.3821], ["N", 0.3639, 0.9297, 0.5318], ["Sn", 0.6874, 0.4696, 0.4129], ["Al", 0.44, 0.4972, 0.4497], ["O", 0.3085, 0.8368, 0.1121], ["O", 0.7301, 0.0218, 0.1992], ["O", 0.6631, 0.8254, 0.0555], ["N", 0.6203, 0.8125, 0.5647], ["O", 0.8939, 0.4507, 0.5471], ["O", 0.6639, 0.1941, 0.0261], ["Al", 0.5262, 0.1657, 0.0772], ["Sn", 0.6108, 0.7356, 0.894], ["O", 0.2808, 0.3224, 0.8351], ["N", 0.8718, 0.1739, 0.6431], ["O", 0.1247, 0.8823, 0.6176], ["Sn", 0.8741, 0.9435, 0.2714], ["Sn", 0.571, 0.6535, 0.616], ["O", 0.2219, 0.6954, 0.4944], ["Al", 0.8898, 0.7085, 0.3546], ["Al", 0.1614, 0.5763, 0.563], ["Al", 0.1783, 0.3858, 0.7382], ["N", 0.1354, 0.1606, 0.0346], ["O", 0.0001, 0.9959, 0.1721], ["O", 0.4648, 0.8129, 0.9322], ["N", 0.691, 0.5421, 0.5677], ["O", 0.0454, 0.3056, 0.7781], ["O", 0.1742, 0.2735, 0.6138], ["O", 0.6926, 0.6062, 0.1453], ["Al", 0.0224, 0.7939, 0.9935], ["Sn", 0.5156, 0.8809, 0.4487], ["O", 0.3145, 0.5478, 0.9625], ["Al", 0.7284, 0.8562, 0.6687], ["Sn", 0.0472, 0.1711, 0.6607], ["O", 0.1121, 0.5029, 0.8192], ["N", 0.3313, 0.0181, 0.8364], ["O", 0.106, 0.5249, 0.4342], ["Sn", 0.297, 0.6672, 0.0801], ["O", 0.4667, 0.6773, 0.1343], ["N", 0.8406, 0.0504, 0.9099], ["N", 0.9728, 0.4404, 0.2492], ["O", 0.8898, 0.835, 0.0458], ["N", 0.5506, 0.0602, 0.4416], ["O", 0.0264, 0.6867, 0.2877], ["O", 0.8445, 0.9401, 0.6189], ["N", 0.1053, 0.2054, 0.2766], ["Al", 0.1183, 0.6518, 0.7979], ["Al", 0.4346, 0.0811, 0.3117], ["Al", 0.9838, 0.4385, 0.4131], ["Sn", 0.0539, 0.5698, 0.1576], ["N", 0.5372, 0.4853, 0.3199], ["O", 0.1232, 0.6925, 0.0521], ["O", 0.8093, 0.5619, 0.3346], ["O", 0.3471, 0.1648, 0.4211], ["N", 0.531, 0.1909, 0.2381], ["N", 0.5985, 0.118, 0.7687], ["O", 0.3029, 0.0482, 0.2273], ["Al", 0.0021, 0.1661, 0.383], ["Al", 0.773, 0.291, 0.0547], ["O", 0.2277, 0.6018, 0.2281], ["O", 0.5264, 0.3703, 0.8362], ["Al", 0.8287, 0.3095, 0.5577], ["Sn", 0.9662, 0.4191, 0.8788], ["Sn", 0.2553, 0.162, 0.9062], ["Sn", 0.6792, 0.1447, 0.3432], ["Sn", 0.7173, 0.0051, 0.0283], ["Sn", 0.312, 0.3066, 0.5217], ["O", 0.0521, 0.4274, 0.0309], ["O", 0.9589, 0.291, 0.4517]]}, "structure_after_r2scan": {"lattice_angstrom": [[11.648, -0.1, 0.096], [-0.1, 11.872, -0.003], [0.096, -0.003, 11.489]], "sites_fractional": [["O", 0.6432, 0.8759, 0.7963], ["Al", 0.8824, 0.0549, 0.5388], ["N", 0.8005, 0.3522, 0.9028], ["O", 0.2471, 0.4798, 0.6321], ["Al", 0.8607, 0.6752, 0.8245], ["O", 0.4401, 0.6201, 0.5114], ["Al", 0.8401, 0.5822, 0.6052], ["Sn", 0.6875, 0.4555, 0.7896], ["O", 0.4928, 0.4465, 0.0977], ["Al", 0.4137, 0.0702, 0.5382], ["O", 0.1264, 0.086, 0.7811], ["O", 0.8626, 0.5321, 0.7678], ["N", 0.7065, 0.3179, 0.6795], ["Sn", 0.7672, 0.1815, 0.7999], ["O", 0.0358, 0.0823, 0.5113], ["N", 0.5367, 0.0131, 0.0271], ["O", 0.7427, 0.3836, 0.1658], ["O", 0.7239, 0.2976, 0.4332], ["Sn", 0.4926, 0.857, 0.1105], ["Sn", 0.9932, 0.0607, 0.0117], ["O", 0.8036, 0.7834, 0.2532], ["O", 0.2259, 0.7581, 0.8161], ["N", 0.5808, 0.6008, 0.7903], ["N", 0.392, 0.2389, 0.0255], ["N", 0.8248, 0.733, 0.6866], ["Al", 0.2157, 0.1606, 0.1768], ["Sn", 0.5033, 0.9856, 0.8485], ["O", 0.0851, 0.9223, 0.9383], ["Al", 0.2344, 0.846, 0.5058], ["Al", 0.7881, 0.7277, 0.0967], ["O", 0.9131, 0.6611, 0.4953], ["Sn", 0.3988, 0.4034, 0.9504], ["N", 0.8491, 0.0869, 0.3848], ["Al", 0.8097, 0.5126, 0.1866], ["Sn", 0.4445, 0.3451, 0.2415], ["O", 0.9368, 0.8531, 0.4157], ["N", 0.3209, 0.2766, 0.1348], ["Al", 0.5527, 0.5637, 0.1756], ["O", 0.9962, 0.7114, 0.8691], ["Sn", 0.1938, 0.9198, 0.7925], ["O", 0.8954, 0.6058, 0.0974], ["N", 0.4541, 0.9095, 0.2815], ["O", 0.9024, 0.2194, 0.085], ["Sn", 0.9654, 0.7992, 0.5874], ["O", 0.0674, 0.6536, 0.6542], ["Sn", 0.0299, 0.3065, 0.1584], ["O", 0.4674, 0.3736, 0.5548], ["Al", 0.1628, 0.6757, 0.3499], ["O", 0.393, 0.1805, 0.6396], ["Al", 0.2922, 0.9027, 0.2466], ["Sn", 0.5382, 0.2621, 0.6902], ["O", 0.7628, 0.6801, 0.9378], ["O", 0.2035, 0.8382, 0.3486], ["O", 0.3312, 0.3984, 0.3806], ["N", 0.3659, 0.9237, 0.5388], ["Sn", 0.689, 0.4654, 0.4173], ["Al", 0.4364, 0.4881, 0.4525], ["O", 0.3079, 0.8369, 0.1101], ["O", 0.7286, 0.0167, 0.2049], ["O", 0.6622, 0.8265, 0.0587], ["N", 0.6228, 0.8032, 0.5551], ["O", 0.8866, 0.4502, 0.5407], ["O", 0.6683, 0.1924, 0.0269], ["Al", 0.5281, 0.1635, 0.0744], ["Sn", 0.6089, 0.7344, 0.8955], ["O", 0.2795, 0.3257, 0.8355], ["N", 0.8729, 0.1755, 0.6462], ["O", 0.1236, 0.8809, 0.6167], ["Sn", 0.8738, 0.9413, 0.2749], ["Sn", 0.5663, 0.6507, 0.6176], ["O", 0.2248, 0.6967, 0.491], ["Al", 0.8886, 0.7065, 0.3535], ["Al", 0.1647, 0.5791, 0.5632], ["Al", 0.1801, 0.394, 0.74], ["N", 0.1372, 0.162, 0.0333], ["O", 0.9993, 0.0015, 0.1758], ["O", 0.4635, 0.8123, 0.9339], ["N", 0.6872, 0.5381, 0.5766], ["O", 0.0454, 0.3128, 0.7783], ["O", 0.1746, 0.2813, 0.6126], ["O", 0.6897, 0.6084, 0.1438], ["Al", 0.0236, 0.7956, 0.9936], ["Sn", 0.5161, 0.8807, 0.4488], ["O", 0.318, 0.5483, 0.9603], ["Al", 0.7267, 0.8523, 0.6642], ["Sn", 0.0483, 0.1771, 0.6642], ["O", 0.1111, 0.5092, 0.8218], ["N", 0.3323, 0.0174, 0.8403], ["O", 0.1071, 0.527, 0.4342], ["Sn", 0.2969, 0.6704, 0.0743], ["O", 0.464, 0.6794, 0.1392], ["N", 0.8429, 0.0531, 0.9112], ["N", 0.9695, 0.4422, 0.2512], ["O", 0.8926, 0.8352, 0.0516], ["N", 0.551, 0.0574, 0.4433], ["O", 0.0258, 0.6859, 0.2854], ["O", 0.8422, 0.9396, 0.6188], ["N", 0.1091, 0.2117, 0.278], ["Al", 0.1192, 0.6559, 0.798], ["Al", 0.4341, 0.0779, 0.3106], ["Al", 0.9877, 0.4367, 0.4141], ["Sn", 0.0529, 0.5692, 0.1554], ["N", 0.5391, 0.482, 0.3227], ["O", 0.1228, 0.6932, 0.0481], ["O", 0.8018, 0.5663, 0.3328], ["O", 0.3454, 0.1507, 0.4238], ["N", 0.533, 0.1885, 0.2386], ["N", 0.5981, 0.1178, 0.7716], ["O", 0.3022, 0.0492, 0.2227], ["Al", 0.004, 0.1666, 0.3842], ["Al", 0.7743, 0.2933, 0.0539], ["O", 0.2261, 0.6037, 0.2246], ["O", 0.5247, 0.3711, 0.8307], ["Al", 0.8303, 0.3059, 0.5554], ["Sn", 0.9646, 0.4243, 0.8794], ["Sn", 0.2584, 0.1637, 0.9025], ["Sn", 0.6812, 0.1415, 0.3438], ["Sn", 0.7185, 0.0037, 0.0304], ["Sn", 0.3145, 0.2918, 0.518], ["O", 0.0554, 0.4285, 0.0319], ["O", 0.9622, 0.2908, 0.4537]]}, "run_times": ["r²SCAN and HSE06 on the channel's crystal in our DFT code (8 atoms): 26 s on 16 vCPUs (Intel Xeon).", "melt, quench and vibrations of the glass with PET-MAD, 6 runs (121 atoms): 2,800 to 3,407 s each on 4 vCPUs (AMD EPYC).", "r²SCAN relaxation of the glass in our DFT code, 6 runs (121 atoms): 227 to 427 s each on 16 vCPUs (AMD EPYC).", "levels of the glass in our DFT code, once with HSE06 and twice with dielectric-dependent PBE0, 6 runs (121 atoms): 263 to 874 s each on 16 vCPUs (AMD EPYC, Intel Xeon).", "melt and quench of the insulator on the channel with PET-MAD, 10 runs (238 atoms): 907 to 1,417 s each on 16 vCPUs (AMD EPYC).", "r²SCAN relaxation of the stack in our DFT code, 10 runs (238 atoms): 168 to 496 s each on 16 vCPUs (AMD EPYC, Intel Xeon)."]}